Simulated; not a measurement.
{"property": "core-level binding energies and their shifts (XPS)", "surface": "dried amorphous SiO₂, with strained, exposed Si and 1.4 free OH per nm²", "species": "APTES ((3-aminopropyl)triethoxysilane), adsorbed whole. Its N is bonded to 1 Si of the surface. It accepts 1 hydrogen bond.", "structure_from": "r²SCAN+rVV10 in our DFT code relaxed it, after a search with a learned potential. It's the lowest structure found in which the adsorbate stays whole, and its reactions, which may lead lower, weren't searched for.", "series": ["Core levels after adsorption of APTES on amorphous SiO₂, changing how the surface is ended"], "slab": "The slab was cut from a glass that the learned potential PET-MAD-S 1.6 quenched from the melt, and that r²SCAN+rVV10 relaxed to zero stress. Its lower part is held, and the cut bonds there are capped with H or OH. That potential chose which silanols to condense, and annealed the top, and r²SCAN+rVV10 then chose among several forms. Here its cell has 61 O, 30 Si, 31 H, N and 9 C in all, on 1.45 nm², which makes 0.69 of the added species per nm². This is one patch of 1.5 nm² of one glass, whose sites differ from each other and from other patches'. It has strained small rings, and hollows about 5 Å deep. Its two silanols are a vicinal pair, with no hydrogen bond. One top Si is strongly flattened, and may be unusually reactive. The clean face is metastable, as a rearranged form of a slab of 95 atoms lies about 2.4 eV lower in r²SCAN+rVV10.", "definition": "A binding energy is the energy that takes one electron out of that atom's core shell, with the other electrons relaxed and the nuclei held, as in the main line of an X-ray photoelectron spectrum (XPS). It counts from the clean face's vacuum level, with the substrate's own lines held where they are on the clean face, as spectra are aligned in practice. A measured spectrum counts from the sample's Fermi level, and so lies several eV lower, so it's the distances between the lines here, the substrate's included, that compare with one. A shift is this line less the other, so that a positive one is a higher binding energy. Its initial-state part is the change in the depth of the shell's Kohn–Sham level without a hole, and its final-state part is the rest, which is negative where the hole is better screened. Satellites, multiplets and vibrations are left out.", "method": "Plane-wave PAW DFT in VASP 6.6.1, in r²SCAN, HSE06 and PBEsol, all on that one structure, with a cutoff of 450 eV, real-space projectors, Gaussian smearing of 0.05 eV, the Γ point, and the Coulomb kernel cut off across the vacuum. The PAW files are O, Si_GW, H, N_GW and C. Each energy is the difference of two self-consistent total energies, with and without the hole (ΔSCF). The hole is spherical and has no spin, and the rest of the core is frozen. The runs have no spin. The electron leaves the slab. Our own classical correction turns the thin slab, with a hole in every cell, into a thick solid with one hole. It treats the hole as a charge in a layered dielectric (after Komsa and Pasquarello, Phys. Rev. Lett. 110, 095505, 2013), whose permittivity is the slab's own answer to a field in r²SCAN. With a hole the bands' fillings are held, with few or no empty bands, so VASP's warnings of too few bands and of their order are expected. The energy is minimised until a step gains under 3 meV, or for at most 16 steps (twice, if those still gain over 30), in PBEsol from the ground state's orbitals, and then in each other functional from the last one's. That aims at the state which grows out of the ground state, though where the hole pulls an empty level down, electrons can drift into it. Charges are Bader's, from critic2, and count the hole's own. They're only a rough guide to a shift, since a hole makes its atom's basin swell, and the border between two atoms of one element moves easily. So a species' gain of Bader electrons overstates what the hole draws from the slab, most of all where its atom is bonded to the surface. A bond here is a distance within about 0.4 Å of the sum of two covalent radii.", "scale": "The calculation gives only differences, so each functional is made to match one measured line of each element, which no shift depends on: Si 2p3/2 at 107.1 eV in SiH4 gas (our estimate from the 107.3 eV that Ozaki et al., 2016 give for Si 2p, which we take for the doublet's centre); N 1s at 405.52 eV in NH3 gas (as given by Jana and Herbert, 2023); O 1s at 539.9 eV in H2O gas (as given by Ozaki et al., 2016); C 1s at 290.84 eV in CH4 gas (as given by Wang and Chong, 2025).", "known_errors": "Our lab check was on OH, water and small molecules on oxides, half of them on TiO₂. r²SCAN missed 14 measured shifts between two lines of one element in one sample by 0.30 eV on average, or 11% of their mean size (HSE06 by 0.31 eV and PBEsol by 0.29 eV), and by 1.1 at most, and had the right sign in 14 of the 14 of 0.2 eV or more. It missed 4 distances between lines of unlike elements by 0.34 eV on average, or 0.16% (HSE06 by 0.26 eV and PBEsol by 0.53 eV), and by 0.5 at most. That met our own marks. It had no case like this one, with such a species on this sort of substrate, so these values' errors may be larger. On the molecules by which we chose the PAW files, r²SCAN's shifts differed on average from those of all-electron PySCF, whose whole core relaxes, by 0.18 eV for Si (7%; 6 molecules; 0.11 eV in the final-state part alone), 0.04 eV for N (1%; 8 molecules; 0.02 eV in the final-state part alone), 0.03 eV for O (2%; 8 molecules; 0.05 eV in the final-state part alone) and 0.05 eV for C (1%; 10 molecules; 0.03 eV in the final-state part alone). In tests on a few insulators and semiconductors, a line moved by 0.03 eV on average and 0.16 at most with the holes twice as far apart, at the same coverage (21 holes, in PBEsol); by 0.03 eV on average and 0.10 at most with a thicker slab (9 holes, in PBEsol); by 0.01 eV on average and 0.08 at most with a finer k-mesh (15 holes, in PBEsol); by 0.03 eV on average and 0.13 at most with a cutoff of 600 eV and exact projectors (9 holes, in r²SCAN). Between our thin slabs of one compound, the distance of the substrate's own lines from each other varies by up to about 0.4 eV (0.7 in SrTiO₃). No shift of a surface species from a free molecule was checked against measurements, and such a one also has the error of the face's vacuum level. The lines are for this coverage, and include the field of the species in the other cells. In three PBEsol tests outside metals, a quarter of the coverage moved a line by 0.14 to 0.37 eV, or 14 to 27% of the species' change to the vacuum level. A line also depends on its structure: bonds 0.02 Å shorter moved one molecule's Hf 4f by 0.22 eV.", "substrate": {"about": "Its own lines are of a hole on one atom near the clean slab's middle, which is only 5 Å under its outermost atoms, moved by their initial-state shifts to the mean of that element's atoms there.", "binding_energy_eV": {"Si 2p3/2": {"r²SCAN": 108.81, "HSE06": 108.85, "PBEsol": 108.57}, "O 1s": {"r²SCAN": 538.17, "HSE06": 538.16, "PBEsol": 538.18}}, "standard_deviation_of_those_atoms'_levels_in_r²SCAN_eV": {"Si": 0.18, "O": 0.16}, "electronic_permittivity_in_the_slab's_middle_in_r²SCAN": 2.3, "change_of_the_vacuum_level_from_the_clean_face's_in_r²SCAN_eV": -1.26}, "lines": [{"line": "Si 2p3/2", "atom": "Si1", "which_is": "Si in APTES, bonded to 3 O and C", "atoms_like_it_with_itself": 1, "bond_lengths_ang": {"O": [1.63, 1.63, 1.65], "C": [1.84]}, "height_over_the_clean_face's_outermost_heavy_atom_ang": 1.1, "binding_energy_eV": {"r²SCAN": 107.78, "HSE06": 107.83, "PBEsol": 107.62}, "shifts": [{"from": "the substrate's own line", "eV": {"r²SCAN": -1.03, "HSE06": -1.02, "PBEsol": -0.95}, "initial-state_part_in_r²SCAN_eV": -0.86, "final-state_part_in_r²SCAN_eV": -0.17}, {"from": "free APTES's Si bonded to 3 O and C", "eV": {"r²SCAN": 0.94, "HSE06": 0.95, "PBEsol": 0.89}, "initial-state_part_in_r²SCAN_eV": 1.56, "final-state_part_in_r²SCAN_eV": -0.62}], "in_r²SCAN": {"bader_charge_without_and_with_the_hole_e": [3.09, 2.94], "species'_gain_of_bader_electrons_with_the_hole": 0.07, "correction_for_the_hole's_images_already_included_eV": 2.47}}, {"line": "N 1s", "atom": "N2", "which_is": "N in APTES, bonded to 2 H and C, and to Si of the surface", "atoms_like_it_with_itself": 1, "bond_lengths_ang": {"H": [1.02, 1.03], "C": [1.49], "surface Si": [1.89]}, "hydrogen_bonds": ["donated to O, 1.98 Å from the H"], "height_over_the_clean_face's_outermost_heavy_atom_ang": 0.3, "binding_energy_eV": {"r²SCAN": 406.95, "HSE06": 407.02, "PBEsol": 406.91}, "shifts": [{"from": "free APTES's N bonded to 2 H and C", "eV": {"r²SCAN": 2.39, "HSE06": 2.46, "PBEsol": 2.3}, "initial-state_part_in_r²SCAN_eV": 3.51, "final-state_part_in_r²SCAN_eV": -1.12}], "in_r²SCAN": {"bader_charge_without_and_with_the_hole_e": [-1.38, -1.36], "species'_gain_of_bader_electrons_with_the_hole": 0.15, "correction_for_the_hole's_images_already_included_eV": 2.36}}, {"line": "O 1s", "atom": "O3", "which_is": "O in APTES, bonded to C and Si", "atoms_like_it_with_itself": 3, "bond_lengths_ang": {"C": [1.45], "Si": [1.65]}, "hydrogen_bonds": ["accepted from O, 1.80 Å from the H"], "height_over_the_clean_face's_outermost_heavy_atom_ang": 0.3, "binding_energy_eV": {"r²SCAN": 538.19, "HSE06": 538.17, "PBEsol": 538.24}, "shifts": [{"from": "the substrate's own line", "eV": {"r²SCAN": 0.02, "HSE06": 0.01, "PBEsol": 0.06}, "initial-state_part_in_r²SCAN_eV": 0.27, "final-state_part_in_r²SCAN_eV": -0.25}, {"from": "free APTES's O bonded to C and Si", "eV": {"r²SCAN": 0.87, "HSE06": 0.89, "PBEsol": 0.83}, "initial-state_part_in_r²SCAN_eV": 1.65, "final-state_part_in_r²SCAN_eV": -0.78}], "in_r²SCAN": {"bader_charge_without_and_with_the_hole_e": [-1.39, -0.79], "species'_gain_of_bader_electrons_with_the_hole": 0.08, "range_of_the_like_atoms'_initial-state_shifts_from_this_one_eV": [-0.15, 0.01], "correction_for_the_hole's_images_already_included_eV": 2.4}}, {"line": "C 1s", "atom": "C4", "which_is": "C in APTES, bonded to 2 H, O and C", "atoms_like_it_with_itself": 3, "bond_lengths_ang": {"H": [1.09, 1.1], "O": [1.43], "C": [1.51]}, "height_over_the_clean_face's_outermost_heavy_atom_ang": 2.5, "binding_energy_eV": {"r²SCAN": 292.63, "HSE06": 292.68, "PBEsol": 292.56}, "shifts": [{"from": "free APTES's C bonded to 2 H, O and C", "eV": {"r²SCAN": 0.75, "HSE06": 0.77, "PBEsol": 0.69}, "initial-state_part_in_r²SCAN_eV": 1.34, "final-state_part_in_r²SCAN_eV": -0.59}], "in_r²SCAN": {"bader_charge_without_and_with_the_hole_e": [0.48, -0.56], "species'_gain_of_bader_electrons_with_the_hole": 0.06, "range_of_the_like_atoms'_initial-state_shifts_from_this_one_eV": [-0.22, 0.13], "correction_for_the_hole's_images_already_included_eV": 2.56}}, {"line": "C 1s", "atom": "C5", "which_is": "C in APTES, bonded to 2 H, C and Si", "atoms_like_it_with_itself": 1, "bond_lengths_ang": {"H": [1.09, 1.1], "C": [1.53], "Si": [1.84]}, "height_over_the_clean_face's_outermost_heavy_atom_ang": -0.1, "binding_energy_eV": {"r²SCAN": 290.19, "HSE06": 290.25, "PBEsol": 290.23}, "shifts": [{"from": "free APTES's C bonded to 2 H, C and Si", "eV": {"r²SCAN": 0.73, "HSE06": 0.74, "PBEsol": 0.66}, "initial-state_part_in_r²SCAN_eV": 1.44, "final-state_part_in_r²SCAN_eV": -0.71}], "in_r²SCAN": {"bader_charge_without_and_with_the_hole_e": [-0.75, -1.41], "species'_gain_of_bader_electrons_with_the_hole": 0.08, "correction_for_the_hole's_images_already_included_eV": 2.37}}, {"line": "C 1s", "atom": "C6", "which_is": "C in APTES, bonded to 2 H, N and C", "atoms_like_it_with_itself": 1, "bond_lengths_ang": {"H": [1.09, 1.09], "N": [1.49], "C": [1.53]}, "height_over_the_clean_face's_outermost_heavy_atom_ang": 1.0, "binding_energy_eV": {"r²SCAN": 292.37, "HSE06": 292.44, "PBEsol": 292.32}, "shifts": [{"from": "free APTES's C bonded to 2 H, N and C", "eV": {"r²SCAN": 1.42, "HSE06": 1.47, "PBEsol": 1.34}, "initial-state_part_in_r²SCAN_eV": 2.15, "final-state_part_in_r²SCAN_eV": -0.73}], "in_r²SCAN": {"bader_charge_without_and_with_the_hole_e": [0.29, -0.75], "species'_gain_of_bader_electrons_with_the_hole": 0.11, "correction_for_the_hole's_images_already_included_eV": 2.41}}, {"line": "C 1s", "atom": "C7", "which_is": "C in APTES, bonded to 3 H and C", "atoms_like_it_with_itself": 3, "bond_lengths_ang": {"H": [1.09, 1.09, 1.09], "C": [1.51]}, "height_over_the_clean_face's_outermost_heavy_atom_ang": 2.4, "binding_energy_eV": {"r²SCAN": 290.96, "HSE06": 290.98, "PBEsol": 290.92}, "shifts": [{"from": "free APTES's C bonded to 3 H and C", "eV": {"r²SCAN": 0.63, "HSE06": 0.65, "PBEsol": 0.58}, "initial-state_part_in_r²SCAN_eV": 1.22, "final-state_part_in_r²SCAN_eV": -0.59}], "in_r²SCAN": {"bader_charge_without_and_with_the_hole_e": [0.06, -1.11], "species'_gain_of_bader_electrons_with_the_hole": 0.05, "range_of_the_like_atoms'_initial-state_shifts_from_this_one_eV": [-0.26, 0.24], "correction_for_the_hole's_images_already_included_eV": 2.56}}, {"line": "C 1s", "atom": "C8", "which_is": "C in APTES, bonded to 2 H and 2 C", "atoms_like_it_with_itself": 1, "bond_lengths_ang": {"H": [1.09, 1.09], "C": [1.53, 1.53]}, "height_over_the_clean_face's_outermost_heavy_atom_ang": 0.4, "binding_energy_eV": {"r²SCAN": 291.04, "HSE06": 291.09, "PBEsol": 291.02}, "shifts": [{"from": "free APTES's C bonded to 2 H and 2 C", "eV": {"r²SCAN": 0.86, "HSE06": 0.87, "PBEsol": 0.76}, "initial-state_part_in_r²SCAN_eV": 1.6, "final-state_part_in_r²SCAN_eV": -0.74}], "in_r²SCAN": {"bader_charge_without_and_with_the_hole_e": [0.06, -1.04], "species'_gain_of_bader_electrons_with_the_hole": 0.09, "correction_for_the_hole's_images_already_included_eV": 2.38}}, {"line": "Si 2p3/2", "atom": "Si9", "which_is": "surface Si bonded to 4 O, and to N of the species", "atoms_like_it_with_itself": 1, "bond_lengths_ang": {"O": [1.7, 1.74, 1.74, 1.75], "species N": [1.89]}, "height_over_the_clean_face's_outermost_heavy_atom_ang": -1.5, "binding_energy_eV": {"r²SCAN": 109.15, "HSE06": 109.23, "PBEsol": 108.88}, "shifts": [{"from": "the substrate's own line", "eV": {"r²SCAN": 0.34, "HSE06": 0.38, "PBEsol": 0.31}, "initial-state_part_in_r²SCAN_eV": 0.68, "final-state_part_in_r²SCAN_eV": -0.34}], "in_r²SCAN": {"bader_charge_without_and_with_the_hole_e": [3.21, 3.27], "correction_for_the_hole's_images_already_included_eV": 2.25}}], "agreement_of_the_functionals": {"shifts_whose_sign_they_agree_on": 10, "shifts_whose_sign_they_disagree_on": 0, "other_shifts_within_0.1_eV_of_zero_in_one_or_more": 1, "their_mean_span": "0.08 eV, or 9% of the shifts' mean size"}, "clean_face's_top_atoms'_binding_energies_in_r²SCAN_eV": ["O bonded to H and Si, 0.3 Å deep: 538.64", "Si bonded to 4 O, 1.1 Å deep: 109.34", "O bonded to 2 Si, 1.6 Å deep: 537.91"], "structure": {"about": "In Å, with z along the outward normal. The atoms with lines are numbered, and the rest of the species and the slab's nearest atoms follow.", "cell_ang": [[12.048, 0.0, 0.0], [-0.184, 12.041, 0.0], [0.0, 0.0, 26.0]], "atoms": ["Si1 0.00 0.00 0.00", "N2 -3.15 -1.59 -0.76", "O3 0.66 1.32 -0.73", "C4 -1.85 1.43 1.45", "C5 -0.24 -1.40 -1.17", "C6 -2.29 -2.60 -0.08", "C7 -3.32 1.75 1.30", "C8 -0.87 -2.70 -0.65", "Si9 -3.80 -1.62 -2.54", "O -1.50 0.42 0.50", "O 0.96 -0.48 1.23", "C 1.68 0.39 2.10", "C 1.50 -0.05 3.53", "C 1.99 1.25 -1.32", "C 2.64 2.61 -1.24", "H -2.73 -0.66 -0.62", "H -4.02 -1.52 -0.24", "H -2.25 -2.30 0.97", "H -2.78 -3.56 -0.15", "H -0.25 -3.13 0.14", "H -0.89 -3.42 -1.46", "H -0.80 -1.03 -2.03", "H 0.75 -1.65 -1.57", "H -1.62 1.05 2.45", "H -1.26 2.33 1.27", "H -3.93 0.86 1.50", "H -3.52 2.09 0.29", "H -3.62 2.53 2.00", "H 1.35 1.43 1.97", "H 2.74 0.35 1.82", "H 1.83 -1.08 3.66", "H 0.45 0.00 3.82", "H 2.07 0.59 4.20", "H 2.58 0.50 -0.78", "H 1.89 0.93 -2.35", "H 2.04 3.36 -1.76", "H 3.63 2.59 -1.70", "H 2.76 2.93 -0.20", "O -2.80 -0.65 -3.51", "O -2.86 -3.00 -2.99", "O -4.56 -0.12 -2.07", "O -5.34 -2.44 -2.40", "H -0.49 2.64 -1.10", "O -0.73 -4.66 -3.52", "O -1.35 3.10 -1.05", "O 1.84 -2.50 -3.68", "O 0.94 -6.90 -3.22", "Si 0.19 -5.59 -2.57", "O 1.45 -4.60 -2.09", "Si -1.71 -3.46 -4.05", "O 0.91 -0.18 -4.68", "O -0.67 -2.27 -4.48", "O 0.57 2.50 -4.25", "O -5.18 -1.12 -4.96", "O -5.62 2.18 -1.74", "O -7.09 -0.49 -2.07", "O -0.97 -6.34 -1.62", "O -3.52 4.12 -1.87", "Si 2.61 -3.71 -2.91", "Si -2.77 0.11 -4.92", "Si -5.90 0.68 -2.37", "O -6.07 4.67 -1.43"]}, "run_times": ["the ground state of a slab in VASP, in PBEsol and then r²SCAN and then HSE06, with its answer to a field (132 atoms): 1,389 s on 16 vCPUs (AMD EPYC).", "a core hole of a slab in VASP, in PBEsol and then r²SCAN and then HSE06, 9 runs (132 atoms): 491 to 865 s each on 16 vCPUs (AMD EPYC, Intel Xeon)."]}